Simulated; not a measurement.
{"material": "amorphous Sb₃₁Se₅₆S₁₃", "nominal_atomic_percent": {"S": 13.0, "Sb": 31.0, "Se": 56.0}, "how_its_cells_were_made": "A learned potential (a NEP) cooled 6 melts of about 100 atoms (starting temperature 1200 K) at 0.7 to 2.1 K/ps, under 0.3 GPa, and another, PET-MAD, annealed them. VASP, in r²SCAN+rVV10 without spin, then relaxed each glass's atoms and volume at 0 K. The melts were cooled under a load, which was chosen to bring six trial glasses near their measured densities. So fast a quench leaves more disorder than a real glass has, and the composition may really crystallise or unmix.", "cell": "Number 5 of 6. One cell's values scatter about the glass's.", "atoms_in_the_cell": {"S": 13, "Sb": 30, "Se": 55}, "structure": {"method": "A learned potential's quench, last relaxed in r²SCAN+rVV10 by our DFT code.", "cubic_cell_side_angstrom": 14.216, "positions_angstrom": {"S": [[11.65, 1.72, 0.19], [10.85, 7.15, 9.15], [7.24, 8.4, 10.46], [5.38, 13.11, 7.22], [3.41, 7.01, 4.99], [0.53, 10.17, 12.18], [1.53, 11.84, 11.37], [4.04, 13.92, 2.88], [0.47, 12.29, 9.68], [4.92, 5.63, 2.12], [8.93, 3.78, 13.47], [11.49, 12.27, 4.96], [5.79, 0.48, 10.59]], "Sb": [[6.63, 7.4, 1.87], [1.52, 1.19, 5.37], [13.95, 0.47, 10.13], [4.75, 4.56, 13.74], [9.89, 8.79, 7.54], [7.08, 0.12, 8.55], [13.04, 9.82, 2.93], [11.66, 2.76, 8.08], [4.04, 9.31, 5.6], [5.09, 6.46, 9.37], [8.57, 4.85, 8.37], [6.3, 10.15, 8.86], [9.45, 1.5, 1.24], [12.81, 6.37, 7.82], [4.55, 2.88, 9.36], [9.15, 12.17, 3.76], [6.17, 13.59, 1.71], [1.56, 4.39, 11.91], [6.68, 12.63, 12.07], [6.13, 4.87, 4.99], [10.41, 12.56, 7.44], [9.99, 10.46, 11.6], [3.1, 1.53, 1.48], [2.89, 7.28, 2.55], [3.28, 13.09, 8.57], [11.21, 3.2, 12.45], [11.05, 7.12, 0.31], [12.34, 0.34, 4.41], [5.82, 8.78, 12.49], [1.69, 11.47, 1.28]], "Se": [[8.18, 10.86, 13.43], [7.65, 2.37, 12.34], [2.39, 12.24, 6.2], [14.16, 3.36, 5.72], [13.61, 0.17, 6.73], [9.52, 2.81, 9.63], [10.6, 4.5, 6.54], [0.78, 0.27, 12.49], [3.55, 2.73, 11.85], [11.34, 8.14, 5.44], [13.27, 7.56, 1.62], [6.71, 11.38, 2.95], [0.72, 8.91, 6.54], [14.18, 2.49, 12.86], [2.12, 9.62, 13.58], [3.86, 7.21, 11.55], [11.62, 10.57, 8.5], [4.87, 11.1, 10.8], [11.23, 3.03, 3.41], [7.3, 6.88, 13.65], [9.63, 8.16, 3.81], [10.0, 5.15, 3.19], [8.44, 12.36, 9.64], [0.48, 0.04, 3.23], [13.34, 11.56, 1.04], [3.11, 4.89, 8.59], [13.13, 3.71, 2.19], [4.85, 2.6, 4.73], [2.24, 4.8, 0.2], [4.56, 9.09, 1.69], [2.91, 3.19, 3.55], [7.39, 7.31, 6.81], [6.66, 8.92, 5.26], [0.48, 8.03, 8.73], [2.37, 1.32, 8.48], [8.64, 0.3, 13.11], [1.57, 9.83, 3.29], [6.52, 4.53, 10.52], [14.19, 4.91, 3.97], [7.82, 4.47, 2.79], [6.96, 3.36, 6.93], [4.84, 12.64, 13.91], [11.41, 14.03, 10.55], [11.73, 9.16, 13.05], [9.65, 1.52, 5.53], [10.08, 9.97, 2.39], [3.91, 9.07, 8.18], [13.25, 4.4, 9.44], [11.68, 12.38, 12.21], [5.45, 2.38, 0.86], [8.54, 11.09, 6.22], [10.51, 13.4, 1.86], [7.99, 0.03, 4.98], [12.38, 5.48, 13.0], [0.27, 11.26, 6.54]]}}, "density": {"method": "The volume that VASP's r²SCAN+rVV10 gave after the learned potential's quench.", "known_error": "It was about 4% under the measured density in 32 chalcogenide glasses and films.", "g_per_cm3": 4.86}, "thermal_conductivity": {"method": "Calculated by the harmonic theory of Allen and Feldman, in r²SCAN+rVV10 without spin, by our plane-wave PAW DFT code. That relaxed the cell's atoms again at its volume, to 0.003 eV/Å, and found its force constants by perturbation theory, at 300 eV and Γ. They were interpolated to 4×4×4 wavevectors. The long-ranged forces of the Born charges are left out in this cell, where the filled and empty levels at that k-point, which may be a defect's, lie within 0.5 eV, and the levels there are smeared by 0.05 eV. A mode's diffusivity sums its couplings to the others by the heat flux, and we gave that sum's delta function a Gaussian's standard deviation of 0.37 meV, which is four spacings of the lower half of the modes. The modes have Bose–Einstein statistics, and the structure is frozen at every temperature. Anharmonicity, the long free paths of sound waves, any electrons' heat and a film's interfaces are left out.", "known_error": "It usually reads low, and it failed its check on changes. For about 35 chalcogenide glasses and films at room temperature, it gave a median of about 0.75 of the measured value, and 0.6 to 1.15 for eight in ten. Most bulk selenides read about 0.7, as did Ge₂Sb₂Te₅, the best-measured film, while one laboratory's films and two Te-rich glasses mostly read high. It followed the changes among bulk Ge–Ga–Se glasses, but among like tellurides it did worse than assuming none. Other temperatures are unchecked, and many such glasses soften or crystallise below 600 K.", "at_300_k_w_per_m_k": 0.162, "along_x_y_and_z_at_300_k_w_per_m_k": [0.165, 0.166, 0.155], "by_temperature_w_per_m_k": {"100 K": 0.148, "150 K": 0.156, "200 K": 0.159, "250 K": 0.161, "300 K": 0.162, "400 K": 0.163, "500 K": 0.163, "600 K": 0.163}}, "notes_on_the_results": {"remarks": ["1 of the 6 melts showed Bragg peaks at first, and ended amorphous only when cooled again, faster."]}, "run_times": ["r²SCAN+rVV10 relaxation, perturbation theory and Allen–Feldman sums in our DFT code (98 atoms): 753 s on 16 vCPUs (AMD EPYC)."]}